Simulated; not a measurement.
{"formula": "YVO4", "space_group": "I4_1/a", "property": "dielectric response", "method": {"name": "r²SCAN perturbation theory, at 0 K", "program": "dft", "known_error": "In our tests against measurements, in r²SCAN, electronic permittivities under 5, in transition metals' compounds, were typically 10% off (4 crystals), and static ones under 20 were 4% off (85, mostly measured at room temperature)."}, "notes": ["The indices and the reflectance, at normal incidence, hold well below the gap and above the vibrations, and the polarisability is by Clausius and Mossotti's relation. A single permittivity is a mean over directions, and the single index and the reflectance follow from the mean electronic permittivity. The principal indices are listed lowest first, and the birefringence is their spread.", "Tensors have x along a and y in the plane of a and b, and a Born tensor is that of the atom at its site's listed position, with a row for each direction of the field.", "The listed frequencies are harmonic, at Γ and transverse, with each degenerate set given once. Stability away from Γ wasn't calculated.", "The remaining notes are on the crystal's structure and ground state.", "A real form can lie above another if it is made at high pressure or temperature. DFT can also misrank two forms, as r²SCAN puts rutile above anatase, and hcp Co above bcc.", "In our tests on thirteen oxides of pentavalent V, the gap in r²SCAN was from 13% narrower than the measured one to 30% wider, and more often wider."], "caution": "Some of these results are doubtful; see the notes after them.", "values": {"static_permittivity": 15.6, "electronic_permittivity": 4.6, "ionic_permittivity": 11.0, "refractive_index": 2.14, "principal_refractive_indices": [2.082, 2.175, 2.175], "birefringence": 0.093, "reflectance_below_the_gap": 0.132, "electronic_polarisability_Å3_per_formula_unit": 9.22, "static_permittivity_tensor": [[17.4, 0, 0], [0, 17.4, 0], [0, 0, 12.0]], "electronic_permittivity_tensor": [[4.73, 0, 0], [0, 4.73, 0], [0, 0, 4.33]], "born_charges_e": [{"site": "Y", "mean": 4.49, "tensor": [[4.62, 0.19, 0], [-0.19, 4.62, 0], [0, 0, 4.23]]}, {"site": "V", "mean": 4.39, "tensor": [[4.57, -0.31, 0], [0.31, 4.57, 0], [0, 0, 4.02]]}, {"site": "O", "mean": -2.22, "tensor": [[-1.84, -0.94, 0.41], [-1.0, -2.75, 0.91], [0.31, 0.95, -2.06]]}], "infrared_active_frequencies_cm-1": [173, 199, 235, 275, 362, 479, 736, 749], "permittivity_that_each_adds": [3.99, 1.09, 2.53, 0.8, 0.52, 0.12, 0.54, 1.39], "other_optical_frequencies_cm-1": [152, 167, 204, 205, 246, 314, 321, 348, 370, 422, 438, 496, 760, 821, 831, 847], "highest_polar_longitudinal_frequency_cm-1": 920}, "measured": ["The measured highest Raman-active phonon that isn't an LO mode is 828 cm⁻¹, in a phase made by pressure, at room temperature, by Raman scattering (Jayaraman et al., Journal of Physics and Chemistry of Solids, 1987).", "A measured frequency includes anharmonicity, which a harmonic one leaves out, and a mode that the measurement doesn't see can lie higher.", "Measured: highest zone-centre phonon 829 cm⁻¹ (Raman).", "Measured: highest zone-centre phonon 829.4 cm⁻¹ (Raman scattering).", "Measured on YVO4 (tetragonal, I41/amd): refractive index 2.1 (single crystal, average index).", "Measured on YVO4 (I41/amd): refractive index 1.97 (at 800 nm).", "Measured on YVO4 (I41/amd): size of the birefringence 0.2225 (single crystal, at 633 nm, 298 K).", "Measured on YVO4 (tetragonal, I41/amd): size of the birefringence 0.23 (single crystal, at 589 nm).", "Measured on YVO4 (I41/amd): static permittivity 11.03 (polycrystal, microwave TE01δ resonator).", "Measured on YVO4 (I41/amd): static permittivity 9.9 (polycrystal, microwave dielectric measurement)."], "structure": {"origin_choice": 2, "cell": {"a": 5.028, "c": 11.203}, "sites": [["Y", "4a", 0, 0.25, 0.125], ["V", "4b", 0, 0.25, 0.625], ["O", "16f", 0.1446, 0.0034, 0.2946]], "relaxed_in": "r²SCAN", "starting_structure": "a calculated one from the Open Quantum Materials Database"}, "ground_state": {"method": "r²SCAN", "program": "dft", "energy_above_hull_meV_per_atom": 24, "magnetic_order": "none"}, "notes_on_the_results": {"notes": ["The k-mesh may be coarse for the vibrations. It wasn't refined further, since a small error in their forces would change the static permittivity by under 4%.", "Of the 11.0 that the ions add to the mean permittivity, 3.99 comes from the vibration at 173 cm⁻¹ (kinetic energy 76% O and 23% Y), 2.53 from that at 235 cm⁻¹ (45% O, 33% Y and 22% V) and 1.39 from that at 749 cm⁻¹ (62% O and 38% V). The polar vibrations' mean frequency, weighted by what each adds and taken over inverse squares, is 221 cm⁻¹.", "The lowest optical vibration's kinetic energy is 85% Y, and the highest one's 100% O.", "The structure's symmetry forbids piezoelectricity.", "The remaining notes are on the crystal's structure and ground state.", "The crystal's relaxation began in space group C2/c with 12 atoms in the primitive cell, and ended within 0.03 Å of the higher symmetry of space group I4_1/a.", "The crystal lies 24 meV per atom above another structure of this formula, a measured one (COD 9009764) in space group I4_1/amd."]}, "run_times": {"this_property": ["r²SCAN DFPT Γ-point phonons, permittivity and Born charges with their ground state (12 atoms, 75 k-points, further k-points of its own for the field's response): 14 s on 16 vCPUs (AMD EPYC)."]}}